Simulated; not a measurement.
{"formula": "CuScO2", "space_group": "P6_3/mmc", "property": "point defect", "of": {"defect": "F on O's site"}, "method": {"name": "r²SCAN supercell at one k-point, searched from several starting structures in PBEsol, corrected for its size, and set against HSE06's band edges", "program": "VASP 6.6.1, with our DFT code for the band edges and the permittivity, and pydefect 0.10.1 for the correction", "known_error": "Twenty donors' levels were 0.15 eV from measured ones on average, but the seven deeper than 0.1 eV were 0.4 off and the worst 1.4; formation energies were 0.5 eV off for Schottky and Frenkel pairs, nearly all in halides, and a like calculation of neutral oxygen vacancies was 0.8 eV off."}, "notes": ["Charges from +1 to −1 were calculated, in a supercell of 72 atoms whose images lie 9.6 Å apart. There, at one mean-value k-point, away from Γ, VASP relaxed nine defect structures with PBEsol, and then, with r²SCAN, the best at each charge that the defect held. A relaxation stops, often at its first step in the second functional, once it is predicted to gain under 4 meV more in the first or 8 meV in the second, and that gain is counted. One that runs out of steps may have up to 50 meV left. The size correction (after Kumagai and Oba) uses a static permittivity of 8.0 to 14.7 by axis.", "F₂ and O₂ are taken as no richer than at 1000 K and 1 bar, and all else is at 0 K.", "The remaining notes are on the crystal's structure and ground state.", "r²SCAN binds monovalent Cu in oxides too weakly against divalent Cu and the metal, by about 0.1 eV for each Cu atom in our test against measurement. So it makes Cu₂O unstable against CuO and Cu, though the real one is stable.", "r²SCAN puts Cu's and Ag's filled d levels too high, so such a compound's gap is typically 0.8 to 1.5 eV too narrow, and can close."], "caution": "Some of these results are doubtful; see the notes after them.", "values": {"host_band_gap_eV": 3.67, "stable_charges": [1, -1], "further_charges_may_be_stable": true, "transition_levels": [{"charges": "+1/-1", "above_valence_band_eV": 2.51, "below_conduction_band_eV": 1.16}], "formation_energy_with_fermi_level_at_valence_band_top_eV": {"+1": 0.3, "0": 2.88, "-1": 5.32}, "formation_energy_with_fermi_level_in_mid_gap_eV": 2.13, "growth_for_these_energies": {"favours_the_defect": "most", "chemical_potentials_from_elements_at_0_K_eV": {"F": -3.36, "O": -1.54}, "in_equilibrium_with": ["the phases into which the crystal would decompose, in its place", "elemental Cu", "solid ScOF from the Materials Project"]}, "capture_of_a_carrier": {"charge_before": -1, "captures": "hole", "zero_phonon_line_eV": 2.43, "relaxation_energy_eV": 0.65, "mean_phonon_energy_meV": 53, "huang_rhys_factor": 12.4, "classical_barrier_to_nonradiative_capture_eV": 1.21, "emission_peak_if_radiative_eV": 1.78, "emission_width_at_300_K_eV": 0.5}}, "structure": {"cell": {"a": 3.216, "c": 11.351}, "sites": [["Cu", "2c", "1/3", "2/3", 0.25], ["Sc", "2a", 0, 0, 0], ["O", "4f", "1/3", "2/3", 0.0895]], "relaxed_in": "r²SCAN", "starting_structure": "a measured one from the Crystallography Open Database"}, "ground_state": {"method": "r²SCAN", "program": "our DFT code", "energy_above_hull_meV_per_atom": 12, "magnetic_order": "none"}, "notes_on_the_results": {"notes": ["Aligned by the mean electrostatic potential, HSE06's valence-band top lies 0.69 eV below r²SCAN's, and its conduction-band bottom 0.36 eV above r²SCAN's, whose gap is 2.62 eV with the supercell's settings. Unless it is said below, a deep level stays put while those edges move, so its depth changes by that edge's shift.", "The level (+1/−1) takes more than one electron at once, but there the charge 0 lies 0.08 eV higher, so near that a negative U isn't shown.", "At a charge of +1, it has 1 Cu at 1.88 Å and 3 Sc at 2.26 Å, where O had 1 Cu at 1.82 Å and 3 Sc at 2.12 Å. At a charge of −1, it has 3 Sc at 2.14 to 2.25 Å, 1 Cu at 2.18 Å and 1 O at 2.61 Å, where O had 1 Cu at 1.82 Å, 3 Sc at 2.12 Å and 1 O at 2.75 Å, and lies 0.3 Å off the site.", "These energies put the crystal 12 meV per atom above its competing phases of other formulas, which is within the functional's error, so it is taken as level with them, which narrows the chemical potentials' range or fixes them.", "At a charge of −1 the defect can capture a hole from the valence-band top, which frees 2.43 eV. The atoms then move, by 3.3 amu^½ Å in mass-weighted distance, and give 0.65 eV to phonons, so the emission peaks at 1.78 eV. Of that relaxation, 0.16 eV is the correction for the cell's size, mostly for the ions' polarisation beyond it. The motion and its forces are only those within the cell. By the forces that set off that motion, the phonons' mean energy is 53 meV, and so the Huang–Rhys factor is 12. That makes the band 0.44 eV wide at half its height in the cold, and 0.50 eV at 300 K. The two states' parabolas cross 1.2 eV up, which is the classical barrier to capture without light. Any error in HSE06's gap passes into these energies. This capture is at the level (0/−1), 2.43 eV above the valence-band top and 1.24 eV below the conduction-band bottom. That isn't among the levels above, since the state at a charge of 0 misses being stable by 0.08 eV where it comes nearest. In that state, with one unpaired electron and 64% of the atoms' spin on three Cu and one Sc, it has 1 Cu at 2.17 Å and 3 Sc at 2.17 to 2.24 Å, where O had 1 Cu at 1.82 Å and 3 Sc at 2.12 Å, and one Cu atom has moved 0.7 Å off its site. Stiff modes rule the phonons' mean energy, so the Huang–Rhys factor is a lower bound. In our tests in GaN, this method's emission peaks were 0.15 to 0.9 eV too low.", "Only the nearest neighbours are listed, so longer bonds may be left out. HSE06 often makes so wide a gap too narrow, by a few tenths of an eV or, in the widest, by over 2 eV, so levels may lie further from one edge or both than is given, and one just inside the true gap may be missed. The edges' error also passes into the formation energies of charged states, and of those with a shallow or localised carrier."]}, "run_times": {"this_property": ["Our DFT code, r²SCAN single point (8 atoms, 98 k-points): 5 s on 4 vCPUs (AMD EPYC).", "Our DFT code, HSE06 single point with band energies (8 atoms, 98 k-points, bands at 4 k-points): 30 s on 16 vCPUs (AMD EPYC).", "Our DFT code, r²SCAN single point with band energies (8 atoms, 243 k-points, bands at 4 k-points): 5 s on 4 vCPUs (AMD EPYC).", "Our DFT code, r²SCAN DFPT Γ-point phonons, permittivity and Born charges with their ground state (8 atoms, 243 k-points, further k-points of its own for the field's response): 18 s on 16 vCPUs (AMD EPYC).", "pydefect, finite-size charge corrections, 9 runs: 2 to 4 s each on 4 vCPUs (AMD EPYC), summing to 27 s.", "Its runs, timed or not, include those on the perfect crystal, and any on an element, but not those behind its hull of competing phases."]}}